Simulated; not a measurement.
{"formula": "Sc2Co", "space_group": "I4/mmm", "property": "magnetic ground state among collinear orders", "method": {"name": "r²SCAN", "program": "dft", "known_error": "On metals of V to Ni other than oxides and halides in our tests, it told rightly whether a magnet has a net moment or is an antiferromagnet in 82 of 96, made strong magnets' net moments 14% too large on average, and gave moments to 13 of 22 that have no magnetic order. Its competing phases and elements may have used any of our builds. Put on one zero, their energies agreed within 0.13 meV per atom in nine of ten, but about one magnetic run in fifty ended in another state."}, "notes": ["The moments are spins alone, and a site's is that within a sphere whose radius is about 0.4 of its atom's shortest bond.", "The polarisation is averaged over about 0.1 eV.", "In our tests r²SCAN made most magnetic metals' net moments too large, a few by over half. A weak moment can be several times too large, and even a large one may not be real."], "caution": "Some of these results are doubtful; see the notes after them.", "structure": {"cell": {"a": 3.186, "c": 11.303}, "sites": [["Sc", "4e", 0, 0, 0.3661], ["Co", "2a", 0, 0, 0]], "relaxed_in": "r²SCAN", "starting_structure": "a calculated one from the Alexandria database"}, "values": {"magnetic_order": "ferromagnetic", "kind_of_order_is_decided_in_this_method": true, "net_moment_μB_per_formula_unit": 1.0, "magnetisation_T": 0.2, "site_moments_μB": {"Sc": -0.1, "Co": 1.41}, "spin_polarisation_at_fermi_level_percent": 98, "whole_band_gap_of_the_insulating_spin_eV": 0.19, "list_of_orders": [{"order": "parallel spins", "energy_meV_per_magnetic_atom": 0}, {"order": "spins opposed in none of the Co–Co pairs at 3.19 Å and half at 6.09 Å", "energy_meV_per_magnetic_atom": 26}, {"order": "spins opposed in none of the Co–Co pairs at 3.19 Å and all at 6.09 Å", "energy_meV_per_magnetic_atom": 67}, {"order": "spins opposed in half of the Co–Co pairs at 3.19 Å and half at 6.09 Å", "energy_meV_per_magnetic_atom": 151}, {"order": "spins opposed in all of the Co–Co pairs at 3.19 Å and half at 6.09 Å", "energy_meV_per_magnetic_atom": 238}]}, "ground_state": {"method": "r²SCAN", "program": "dft", "energy_above_hull_meV_per_atom": 0}, "notes_on_the_results": {"notes": ["By their coarse meshes of k-points, the list's energies can be several meV off.", "This is the lowest state found from seven collinear starts. The list's distances and energies, per Co, are from rougher runs with fewer k-points, on the structure relaxed from parallel spins. With the two compared states relaxed and with the full k-points, the best other state lies 18.4 meV per Co higher. The best other state turns over less often than the simplest orders do, as with two layers up and two down, or unevenly, as with one spin in four. Against parallel spins, the lowest of the simplest lies at +58 meV per Co with the full k-points. The list leaves out further states, from +176 up.", "It is a half-metal, with its gap in the minority spin."]}}